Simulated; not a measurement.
{"formula": "Ag4HfSe4", "space_group": "I-42m", "property": "refractive index and optical absorption", "method": {"name": "r²SCAN+rVV10 by independent particles, moved to HSE06's gap, without excitons, local fields, phonons or spin–orbit coupling", "program": "dft", "known_error": "In our tests on 54 crystals with direct gaps over 1.2 eV, it missed the refractive index measured below the gap by 3% on average, while Abbe numbers were about a quarter too high, and absorption near the edge was often only half the measured."}, "notes": ["The onsets share the error of HSE06's gap. In our tests on nine compounds of Cu with an early transition metal, HSE06 was usually too wide, by 0.3 eV on average, and in two such oxides of Ag it was within 0.25.", "The remaining notes are on the crystal's structure and ground state.", "r²SCAN+rVV10 puts Cu's and Ag's filled d levels too high, so such a compound's gap is typically 0.6 to 1.1 eV too narrow, and can close."], "values": {"refractive_index_at_long_wavelengths": 2.57, "electronic_permittivity": 6.62, "refractive_index_at_589_nm": 2.82, "refractive_index_at_589_nm_by_polarisation": {"across c": 2.83, "along c": 2.8}, "birefringence_at_long_wavelengths": 0.033, "birefringence_at_589_nm": 0.027, "abbe_number": null, "onset_of_direct_absorption_at_1_per_μm_eV": 2.34, "onset_above_band_gap_eV": 0.49, "onset_of_direct_absorption_at_10_per_μm_eV": 3.45, "direct_absorption_at_589_nm_per_μm": 0, "efficiency_of_an_ideal_solar_cell_0.5_μm_thick_by_direct_absorption_percent": 11.6}, "structure": {"cell": {"a": 6.243, "c": 11.747}, "sites": [["Ag", "4c", 0, 0.5, 0], ["Ag", "4e", 0, 0, 0.2668], ["Hf", "2a", 0, 0, 0], ["Se", "8i", 0.2349, 0.2349, 0.125]], "relaxed_in": "r²SCAN+rVV10", "starting_structure": "a calculated one from the Alexandria database"}, "ground_state": {"method": "r²SCAN+rVV10", "program": "dft", "energy_above_hull_meV_per_atom": 95, "magnetic_order": "none"}, "notes_on_the_results": {"notes": ["Every transition is moved up by 0.68 eV, which makes the least direct gap 2.32 eV, as in HSE06. The band gap in HSE06 is 1.85 eV, and without phonons nothing is absorbed between the two.", "The transition across r²SCAN+rVV10's least direct gap, at Γ, is allowed: its Kane energy 2|p|²/m is 4.05 eV, as a mean over polarisations (4.1 across c and 4.0 along c). That is summed over the 3 transitions within about 0.03 eV of the lowest.", "The polarisations' onsets lie close together: their spread, from where one reaches 1 per μm to where all do, is 0.01 eV.", "Up to 9 eV, the mean ε₂, smoothed, has peaks of 11 at 4.0 eV and 6.6 at 8.3 eV.", "The mean index rises by 0.2233 from 656 to 486 nm, for an Abbe number of 8.2, which doesn't count, since the crystal absorbs at or near those wavelengths.", "Sunlight (AM1.5G) offers 18.2 mA/cm² above the band gap of 1.85 eV, of which a film 500 nm thick on a mirror, with no reflection at its front, absorbs 8.3 by direct transitions. With only the radiative loss of a perfect absorber with that gap, a film's efficiency would be 11.6%. With so indirect a gap a real film also absorbs with a phonon's help, as silicon does, and could be far more efficient."]}, "run_times": {"this_property": ["HSE06 single point with band energies (9 atoms, 75 k-points, bands at 5 k-points): 57 s on 16 vCPUs (AMD EPYC).", "r²SCAN+rVV10 single point with independent-particle optics, 2 runs (9 atoms, 75 k-points): 34 s (1 k-point for the optics, 22 empty bands) and 3.5 min (47 empty bands) on 4 vCPUs (AMD EPYC).", "Together these used 31 vCPU-minutes."]}}